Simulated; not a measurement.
{"step": "Ru(tmm)(CO)* → Ru(CO)* + tmm*", "abbreviations": {"tmm": "trimethylenemethane, C4H6"}, "face": "Ru(10-15)", "about": "Part of a network of reactions for the thermal atomic layer deposition of Ru on itself. The slab was cut from the crystal at rev-vdW-DF2's lattice (a = 2.711, c = 4.276 Å), and is 7.2 Å thick, with its lowest 50% of atoms held. It has narrow (0001) terraces, between steps of both close-packed sorts. In rev-vdW-DF2's tests of this slab with Cl, CO and an adatom, a finer k-mesh than the energies' moved an energy of adsorption by up to 0.01 eV (0.6%), a wider cell (where the site was the same) by 0.01 eV (0.6%), and more held layers by 0.13 eV (7.0%), where the percentages are of those energies' mean size.", "method": "Plane-wave PAW DFT in our DFT code. rev-vdW-DF2 made the structures and vibrations, from starts that learned potentials proposed, and r²SCAN+rVV10, optB88-vdW and RPBE are single points on those structures. optB88-vdW is close kin to rev-vdW-DF2, so their agreement shows little, and RPBE has no dispersion, so it binds large fragments too weakly. A star marks what is adsorbed. Each fragment is alone in its cell on a clean face, where a film that grows is crowded and rough. Energies are electronic, with no zero-point energy unless they say so. The slab is Ru80, with its lowest 40 atoms held, in a cell of 1.35 nm² by 22.5 Å, with a dipole correction. Its k-mesh is 2×2 shifted for structures and 3×3 for energies, which are extrapolated from a Gaussian smearing of 0.2 eV. Each energy had a search for lower electronic states. rev-vdW-DF2's also tested for a magnet, and the other methods have spin only where it found one. Wavenumbers are with the slab held still, so by the reduced mass the stretch of a bond to one of its atoms is too low, by up to about half where that atom is much the lighter. Reactants and products are each at their lowest found, and apart, from runs that aren't among those timed here. Atoms count as bonded within 1.22 times the sum of their covalent radii plus 0.1 Å, and hollows of different stacking aren't told apart.", "search": "The learned potential PET-MAD began 32 scans, and refined the lowest, which it also tried at 24 other places. Another learned potential climbed from 32 copies of the lowest tops. DFT tried 4 of the lowest paths, and a lower one may exist. Moves between sites and conformers are taken to be faster than the step. One calculator jumped between all these structures, which is the likely cause of any warning on its trajectory's energy.", "known_errors": ["Against 15 barriers of small molecules on Ru, Rh, Ir and NiAl, derived from measurements (three are those of functionals that match molecular beams, one of them RPBE), the mean absolute error was 0.41 eV (46% of the mean size) in rev-vdW-DF2, 0.50 (55%) in r²SCAN+rVV10, 0.35 (39%) in optB88-vdW and 0.16 (18%) in RPBE. On average rev-vdW-DF2 put the 7 from the gas 0.56 eV (77%) too low, the 5 splittings on the surface 0.29 eV (31%) too low and the 3 recombinations 0.28 eV (22%) too high. In rev-vdW-DF2, 29 differences between them of over 0.2 eV (0.87 on average) were 58% off, and 86% had the right sign. So rev-vdW-DF2 missed our pass mark (0.2 eV and 25%, with differences under 50% off and 85% right in sign). RPBE met it. Trends between faces are barely tested. No measured case had a halogen, a precursor or a large ligand, or was on Mo or a silicide.", "In all 26 whole reactions that were checked against tabulated enthalpies (of metal halides, carbonyls and RuO₄), all four methods put the way from the gaseous precursor to the film too far uphill, by a mean 1.6 to 1.9 eV a molecule (47% to 57% of the mean size). Their spread doesn't show this error, and how it's shared among the steps is unknown.", "A random 162 steps were searched again on PET-MAD alone, about three times as hard and from another seed. In rev-vdW-DF2 its top was over 0.1 eV lower (about 14% of a typical barrier) in 24, and that much higher in 11. Only 10 of the lower ones were converged saddles that lead to the products, and those were at most 0.5 eV lower.", "As a test of the program alone, VASP made r²SCAN+rVV10 single points on the same structures for 1099 steps of smaller fragments without spin. Its barriers differed from our DFT code's by a mean 0.004 eV (0.6% of their mean size), and by at most 0.03."], "outcome": "The top is a saddle that was converged on DFT's forces, with a negative curvature along its mode. DFT relaxations from its two sides gave the structures before and after it. Those could stop at 0.05 eV/Å, so either may be a shelf and no true minimum.", "top_above_the_reactants_eV": {"rev-vdW-DF2": 0.74, "r²SCAN+rVV10": 0.82, "optB88-vdW": 0.78, "RPBE": 0.72, "range": "0.10 eV, 13% of their mean size (0.08 eV without RPBE)"}, "reaction_energy_eV": {"rev-vdW-DF2": 0.01, "r²SCAN+rVV10": 0.02, "optB88-vdW": 0.04, "RPBE": 0.02, "range": "0.03 eV, of values near zero (0.03 eV without RPBE)", "signs": "too near zero to tell"}, "rates": {"about": "By transition-state theory, at kT/h over the highest in free energy of the top and the two sides, with no tunnelling, diffusion or count of equivalent paths. Where two fragments meet, a constant is per site, and is to be multiplied by both coverages. The adsorbate's atoms vibrate harmonically on a rigid slab, with imaginary modes and those under 50 cm⁻¹ raised to that, which understates the entropy of what is loosely bound.", "°C": [200, 300, 400], "forward": {"rev-vdW-DF2_zero_point_change_to_the_top_eV": -0.09, "rev-vdW-DF2_prefactor_over_the_top_at_300_°C_per_s": "1.6e+13", "log10_rate_constant_per_s": {"rev-vdW-DF2": [6.2, 7.5, 8.4], "r²SCAN+rVV10": [5.3, 6.8, 7.8], "optB88-vdW": [5.7, 7.1, 8.1], "RPBE": [6.4, 7.7, 8.6], "range": [1.1, 0.9, 0.8], "range_without_RPBE": [0.9, 0.7, 0.6]}}, "backward": {"rev-vdW-DF2_zero_point_change_to_the_top_eV": -0.06, "rev-vdW-DF2_prefactor_over_the_top_at_300_°C_per_s": "1.0e+13", "log10_rate_constant_per_s": {"rev-vdW-DF2": [5.8, 7.1, 8.0], "r²SCAN+rVV10": [5.1, 6.6, 7.6], "optB88-vdW": [5.7, 7.0, 8.0], "RPBE": [6.2, 7.4, 8.3], "range": [1.1, 0.8, 0.7], "range_without_RPBE": [0.7, 0.5, 0.4]}}}, "in_rev-vdW-DF2": {"apart": {"Ru(tmm)(CO)*": "Ru to 5 Ru; C to 1 Ru (×3)", "Ru(CO)*": "Ru to 5 Ru; C to 2 Ru", "tmm*": "C to 1 Ru (×3)"}, "along_the_path": {"before": {"eV_against_the_top_on_the_structures_mesh": -0.64, "parting_Ru1–C2_Å": 2.21, "bonded": "Ru to 5 Ru; C to 1 Ru (×3); C to 2 Ru"}, "top": {"eV_against_the_top_on_the_structures_mesh": 0.0, "parting_Ru1–C2_Å": 3.11, "bonded": "Ru to 5 Ru; C to 2 Ru (×2); C to 1 Ru (×3)"}, "after": {"eV_against_the_top_on_the_structures_mesh": -0.26, "parting_Ru1–C2_Å": 4.13, "bonded": "Ru to 5 Ru; C to 1 Ru (×4); C to 2 Ru"}}, "at_the_top": {"bonds_to_the_slab_Å": {"Ru1–Ru(s)": [2.47, 2.49, 2.62, 2.65, 2.68], "C2–Ru(s)": [2.38, 2.45], "C5–Ru(s)": [2.27], "C6–Ru(s)": [2.19], "C9–Ru(s)": [2.12], "C12–Ru(s)": [2.23, 2.26]}, "own_bonds_Å": {"C2–C5": 1.46, "C5–C6": 1.44, "C5–C9": 1.46, "Ru1–C12": 1.99, "C12–O13": 1.19}, "bader_charge_e": -0.75, "bader_charges_e": {"Ru1": 0.15, "C2": -0.23, "C5": -0.06, "C6": -0.15, "C9": -0.18, "C12": 0.58, "O13": -1.06}, "work_function_eV": {"clean": 4.87, "with_it": 4.81}, "d_band_centre_of_the_bonded_atoms_when_clean_eV": -1.42, "largest_move_of_a_slab_atom_Å": 0.17, "wavenumbers_cm-1": "110i 81 84 101 117 134 162 181 214 255 290 305 379 412 413 424 520 590 624 665 822 857 858 930 952 995 1016 1272 1313 1362 1405 1427 1721 2735 2968 3015 3039 3053 3098", "structure_Å": "Ru1 0.00 0.00 0.54; C2 -2.85 0.48 1.68; H3 -1.99 -0.21 1.82; H4 -2.62 1.50 2.01; C5 -4.13 -0.10 2.07; C6 -5.22 0.83 2.18; H7 -5.03 1.80 2.63; H8 -6.23 0.43 2.35; C9 -4.25 -1.55 2.14; H10 -5.20 -1.91 2.57; H11 -3.38 -2.06 2.56; C12 1.66 0.18 1.62; O13 2.13 0.25 2.72; Ru(s) -0.20 1.45 -1.48; Ru(s) 0.11 -1.42 -1.49; Ru(s) -2.35 -0.23 -0.61; Ru(s) 2.06 1.59 -0.10; Ru(s) 2.35 -1.06 -0.10; Ru(s) -4.57 0.92 0.09; Ru(s) -4.34 -1.86 0.04"}}, "run_times": ["a search for a fragment's poses with the learned potential PET-MAD (93 atoms): 895 s on 16 vCPUs (AMD EPYC).", "a search for a step's saddles with the learned potential PET-MAD (93 atoms): 1,184 s on 16 vCPUs (AMD EPYC).", "rev-vdW-DF2 search for a saddle and its ends in our DFT code, with the learned potential PET-MAD choosing the steps, 2 runs (93 atoms): 896 to 1,612 s each on 16 vCPUs (AMD EPYC).", "rev-vdW-DF2 relaxation of a slab in our DFT code (80 atoms): 45 s on 16 vCPUs (AMD EPYC).", "rev-vdW-DF2 single point on a slab in our DFT code, with a search for lower electronic states, 3 runs (80 to 93 atoms): 29 to 676 s each on 16 vCPUs (AMD EPYC, Intel Xeon).", "r²SCAN+rVV10 single point on a slab in our DFT code, with a search for lower electronic states, 2 runs (80 to 93 atoms): 156 to 412 s each on 16 vCPUs (AMD EPYC).", "optB88-vdW single point on a slab in our DFT code, with a search for lower electronic states, 2 runs (80 to 93 atoms): 54 to 64 s each on 16 vCPUs (AMD EPYC).", "RPBE single point on a slab in our DFT code, with a search for lower electronic states, 2 runs (80 to 93 atoms): 37 to 77 s each on 16 vCPUs (AMD EPYC).", "searches for saddles and their ends with a learned potential, and not DFT (93 atoms): 28 s on one shared H100.", "rev-vdW-DF2 force constants of an adsorbate by finite differences in our DFT code, 3 runs (93 atoms): 758 to 1,424 s each on 16 vCPUs (AMD EPYC, Intel Xeon)."]}